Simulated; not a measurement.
{"formula": "Sn3Bi", "space_group": "P4/mmm", "property": "Mössbauer parameters", "of": {"nucleus": "119Sn"}, "method": {"name": "r²SCAN+rVV10", "program": "dft", "known_error": "In our tests its isomer shifts missed 27 measured ones by 0.12 mm/s on average, and its splittings were typically a quarter off, and too large for tin(II)."}, "notes": ["The parameters are for atoms at rest. Velocities are for the γ ray of 23.87 keV. The splitting has the sign of eQVzz, for the excited level's tabulated quadrupole moment Q of −132 mb (Stone, IAEA, INDC(NDS)-0833, 2021). A site's number counts its element's sites in the structure's order.", "The isomer shift is against CaSnO₃ or SnO₂, from the density at the nucleus by a straight line that is fitted to the measured shifts of 27 sites. How well it ranks similar crystals hasn't been tested.", "Spin–orbit coupling is left out, which can move the gradients at and beside Sn and Bi. In our tests it moved some heavy elements' by next to nothing, and Bi's in Bi₂Se₃ by over half."], "values": {"sites": {"Sn1": {"isomer_shift_mm_per_s": 2.44, "quadrupole_splitting_mm_per_s": 0.03, "Vzz_1e21_V_per_m2": -0.33, "asymmetry": 0, "Vzz_axis": "along c (towards a neighbouring Sn)"}, "Sn2": {"isomer_shift_mm_per_s": 2.53, "quadrupole_splitting_mm_per_s": 0.39, "Vzz_1e21_V_per_m2": -4.68, "asymmetry": 0, "Vzz_axis": "along c (towards a neighbouring Sn)"}, "Sn3": {"isomer_shift_mm_per_s": 2.5, "quadrupole_splitting_mm_per_s": -0.36, "Vzz_1e21_V_per_m2": 4.37, "asymmetry": 0, "Vzz_axis": "along c (towards a neighbouring Bi)"}}, "mean_isomer_shift_mm_per_s": 2.49}, "structure": {"cell": {"a": 4.373, "c": 6.183}, "sites": [["Sn", "1a", 0, 0, 0], ["Sn", "1b", 0, 0, 0.5], ["Sn", "1c", 0.5, 0.5, 0], ["Bi", "1d", 0.5, 0.5, 0.5]], "relaxed_in": "r²SCAN+rVV10", "starting_structure": "a calculated one from the Alexandria database"}, "ground_state": {"method": "r²SCAN+rVV10", "program": "dft", "energy_above_hull_meV_per_atom": 95, "magnetic_order": "none"}, "notes_on_the_results": {"notes": ["By Löwdin's projections, Sn1's valence shell holds 1.53 s and 2.48 p electrons, of which the p orbital along the axis of Vzz holds 0.83 electrons, and the two across it 0.82 each on average; Sn2's valence shell holds 1.58 s and 2.42 p electrons, of which the p orbital along the axis of Vzz holds 0.85 electrons, and the two across it 0.78 each on average; Sn3's valence shell holds 1.56 s and 2.43 p electrons, of which the p orbital along the axis of Vzz holds 0.77 electrons, and the two across it 0.83 each on average. These counts move charge from anions to cations, so they compare only between sites with like neighbours, and to about 0.03 electron. In our tests an imbalance of under 0.2 electron followed the gradient poorly. In a few test crystals an s electron was worth about +3.6 mm/s of shift, and a p electron −0.4."]}, "run_times": {"this_property": ["r²SCAN+rVV10 single point with electric field gradients, 2 runs (4 atoms): 14 s (3,380 k-points) and 18 s (8,424 k-points) on 16 vCPUs (Intel Xeon).", "r²SCAN+rVV10 single point (4 atoms, 1,694 k-points): 31 s on 4 vCPUs (Intel Xeon).", "Together these used 11 vCPU-minutes."]}}